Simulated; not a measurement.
{"formula": "C3H6BiN9O", "space_group": "P2_1/c", "property": "band gap under pressure", "method": {"name": "r²SCAN+rVV10, from cells of slightly less and more volume with the shape and atoms relaxed, at 0 K", "program": "dft", "known_error": "In our tests of r²SCAN on nine mostly stiff crystals without moments, the gap's dE/d ln V was on average 1.0 eV from the measured one and its dE/dP 7 meV per GPa, though a soft crystal's error per GPa can be many times that."}, "notes": ["Its molecules, chains or layers are only weakly bound to one another, so the modulus, and any slope per GPa, is rough.", "The slopes leave out spin–orbit coupling, which can change them.", "The remaining notes are on the crystal's structure and ground state.", "r²SCAN makes azides too stable beside N₂. So an azide can seem stable though the real one would release energy by giving off N₂.", "The gap in r²SCAN+rVV10 is typically 20 to 30% too narrow, by our tests.", "With spin–orbit coupling a gap in r²SCAN+rVV10 is usually too narrow, so it needn't be nearer the real one than the gap without."], "caution": "The crystal's structure or ground state is in some doubt; see the notes after the results.", "structure": {"cell": {"a": 12.708, "b": 11.31, "c": 6.216, "beta": 90.63}, "sites": [["Bi", "4e", 0.1068, 0.1299, 0.3677], ["C", "4e", 0.3448, 0.5466, 0.8868], ["C", "4e", 0.3808, 0.5428, 0.66], ["C", "4e", 0.3943, 0.6349, 0.0354], ["O", "4e", 0.2768, 0.0204, 0.4548], ["N", "4e", 0.0019, 0.2319, 0.068], ["N", "4e", 0.0615, 0.5068, 0.181], ["N", "4e", 0.088, 0.7425, 0.8874], ["N", "4e", 0.1065, 0.4982, 0.3493], ["N", "4e", 0.1516, 0.0083, 0.0111], ["N", "4e", 0.1728, 0.7217, 0.8422], ["N", "4e", 0.209, 0.2295, 0.6627], ["N", "4e", 0.2981, 0.2098, 0.7219], ["N", "4e", 0.3824, 0.1922, 0.779], ["H", "4e", 0.3319, 0.6069, 0.572], ["H", "4e", 0.3394, 0.6588, 0.1615], ["H", "4e", 0.3673, 0.0436, 0.0875], ["H", "4e", 0.4224, 0.7123, 0.9489], ["H", "4e", 0.4624, 0.5713, 0.6469], ["H", "4e", 0.464, 0.5941, 0.1096]], "relaxed_in": "r²SCAN+rVV10", "starting_structure": "a measured one from the Crystallography Open Database"}, "values": {"gap_slope_with_pressure_meV_per_GPa": -78.7, "gap_slope_with_log_volume_eV": 1.61, "least_direct_gap_slope_with_log_volume_eV": 1.18, "hydrostatic_bulk_modulus_GPa": 20.4}, "ground_state": {"method": "r²SCAN+rVV10", "program": "dft", "energy_above_hull_meV_per_atom": 388, "band_gap_eV": 3.0, "band_gap_with_spin_orbit_eV": 2.46, "magnetic_order": "none"}, "notes_on_the_results": {"notes": ["With 2% less and more volume (steps of 0.02 in ln V), and the shape and atoms relaxed, the pressure changes by +0.44 and −0.37 GPa, which is a bulk modulus of 20.4 GPa. Each 1% of volume changes a by 0.35%, b by 0.38% and c by 0.27%, and the angles too.", "The r²SCAN+rVV10 gap changes by −31 meV when squeezed and by +33 meV when stretched, so dE/d ln V is 1.61 eV and dE/dP is −78.7 meV per GPa.", "The least direct gap changes by −23 meV when squeezed and by +24 meV when stretched, so its dE/d ln V is 1.18 eV and its dE/dP is −58.0 meV per GPa.", "The remaining notes are on the crystal's structure and ground state.", "The ground state's band edges weren't searched for again with spin–orbit coupling, so its gap with that may be too wide."]}, "run_times": {"this_property": ["r²SCAN+rVV10 relaxation in a fixed cell, 9 runs (80 atoms, 54 k-points): from 49 s (1 step) to 4.8 min (13 steps) on 16 vCPUs (Intel Xeon), summing to 25 min.", "r²SCAN+rVV10 single point with band energies, 3 runs (80 atoms, 12 k-points, bands at 24 k-points): 16 to 29 s each on 16 vCPUs, summing to 67 s.", "Together these used 7.1 vCPU-hours."]}}